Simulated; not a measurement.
{"formula": "K2Ac2Zr3O10", "space_group": "I4/mmm", "property": "refractive index and optical absorption", "method": {"name": "r²SCAN by independent particles, moved to HSE06's gap, without excitons, local fields, phonons or spin–orbit coupling", "program": "dft", "known_error": "In our tests on 54 crystals with direct gaps over 1.2 eV, it missed the refractive index measured below the gap by 3% on average, while Abbe numbers were about a quarter too high, and absorption near the edge was often only half the measured."}, "notes": ["The remaining notes are on the crystal's structure and ground state.", "The gap in r²SCAN is typically 20 to 30% too narrow, by our tests."], "structure": {"cell": {"a": 4.111, "c": 31.33}, "sites": [["K", "4e", 0, 0, 0.2876], ["Ac", "4e", 0, 0, 0.4271], ["Zr", "2a", 0, 0, 0], ["Zr", "4e", 0, 0, 0.1418], ["O", "4c", 0, 0.5, 0], ["O", "4e", 0, 0, 0.066], ["O", "4e", 0, 0, 0.2027], ["O", "8g", 0, 0.5, 0.1262]], "relaxed_in": "r²SCAN", "starting_structure": "a guess, made by putting other elements into another crystal's structure, and relaxing or resizing it with learned potentials"}, "values": {"refractive_index_at_long_wavelengths": 1.93, "electronic_permittivity": 3.73, "refractive_index_at_589_nm": 1.96, "refractive_index_at_589_nm_by_polarisation": {"across c": 1.95, "along c": 1.99}, "birefringence_at_long_wavelengths": 0.043, "birefringence_at_589_nm": 0.045, "abbe_number": 43, "onset_of_direct_absorption_at_1_per_μm_eV": 5.48, "onset_above_band_gap_eV": 0.54, "onset_of_direct_absorption_at_10_per_μm_eV": 6.41, "direct_absorption_at_589_nm_per_μm": 0, "efficiency_of_an_ideal_solar_cell_0.5_μm_thick_by_direct_absorption_percent": 0.0}, "ground_state": {"method": "r²SCAN", "program": "dft", "energy_above_hull_meV_per_atom": 0, "magnetic_order": "none"}, "notes_on_the_results": {"notes": ["Every transition is moved up by 1.05 eV, which makes the least direct gap 5.01 eV, as in HSE06. The band gap in HSE06 is 4.94 eV, and without phonons nothing is absorbed between the two.", "The transition across r²SCAN's least direct gap, at Γ, is forbidden or nearly so: its Kane energy 2|p|²/m is under 0.01 eV. The first transition at that point whose mean Kane energy is 1 eV or more lies 0.77 eV higher.", "Direct absorption that is under 1 per μm, but can still matter in a thick piece, begins at the least direct gap of 5.01 eV.", "Some polarisation reaches 1 per μm at 5.46 eV, and at 6.11 eV all of them do, a spread of 0.65 eV. By axis, it is first reached at 5.46 eV across c and 6.11 eV along c. In between, the strongest absorption falls back to 1.7 per μm, at 5.70 eV.", "Up to 12 eV, the mean ε₂, smoothed by 0.1 eV, has peaks of 6.7 at 8.1 eV and 5.3 at 10.5 eV.", "The onsets share the error of HSE06's gap. In our tests on crystals other than halides to which it gave 4 to 6 eV, HSE06 missed 14 measured band gaps by 0.4 eV on average, nearly always too narrow, and 28 edges of absorption by as much, either way."]}, "run_times": {"this_property": ["HSE06 single point with band energies (17 atoms, 25 k-points, bands at 5 k-points): 13 s on 16 vCPUs (AMD EPYC).", "r²SCAN single point with independent-particle optics, 2 runs (17 atoms, 81 k-points): 22 s (1 k-point for the optics, 70 empty bands) and 6.0 min (94 empty bands, k·p interpolation between the k-points) on 4 vCPUs (AMD EPYC).", "Together these used 29 vCPU-minutes."]}}